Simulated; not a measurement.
{"formula": "Na3Cu(NO3)(P2O7)·3H2O", "space_group": "P2_1/m", "property": "band gap and magnetic moments under pressure", "method": {"name": "r²SCAN, from cells of slightly less and more volume with the shape and atoms relaxed, at 0 K", "program": "dft", "known_error": "In our tests of r²SCAN on nine mostly stiff crystals without moments, the gap's dE/d ln V was on average 1.0 eV from the measured one and its dE/dP 7 meV per GPa, though a soft crystal's error per GPa can be many times that, and those tests say nothing of a magnet's slopes."}, "notes": ["The remaining notes are on the crystal's structure and ground state.", "r²SCAN can choose the wrong magnetic order, or give one to a crystal that really has none."], "caution": "Some of these results are doubtful; see the notes after them.", "values": {"gap_slope_with_pressure_meV_per_GPa": 4.8, "gap_slope_with_log_volume_eV": -0.16, "least_direct_gap_slope_with_log_volume_eV": -0.17, "log_moment_slope_with_log_volume": null, "hydrostatic_bulk_modulus_GPa": 32.4}, "structure": {"cell": {"a": 7.224, "b": 8.22, "c": 9.879, "beta": 107.21}, "sites": [["Na", "2e", 0.3369, 0.25, 0.569], ["Na", "4f", 0.4696, 0.0359, 0.18], ["Cu", "2a", 0, 0, 0], ["P", "2e", 0.2314, 0.25, 0.8716], ["P", "2e", 0.8264, 0.25, 0.7531], ["N", "2e", 0.1204, 0.25, 0.2768], ["H", "2e", 0.5896, 0.25, 0.0017], ["H", "2e", 0.7677, 0.25, 0.1337], ["H", "4f", 0.1698, 0.5744, 0.6129], ["H", "4f", 0.3006, 0.6077, 0.519], ["O", "2e", 0.0172, 0.25, 0.15], ["O", "2e", 0.0417, 0.25, 0.7324], ["O", "2e", 0.041, 0.25, 0.3742], ["O", "2e", 0.3012, 0.25, 0.3071], ["O", "2e", 0.4055, 0.25, 0.8168], ["O", "2e", 0.6262, 0.25, 0.1048], ["O", "2e", 0.6816, 0.25, 0.6072], ["O", "4f", 0.1855, 0.5952, 0.1649], ["O", "4f", 0.2223, 0.0941, 0.9537], ["O", "4f", 0.2864, 0.5353, 0.5946]], "relaxed_in": "r²SCAN", "starting_structure": "a measured one from the Crystallography Open Database"}, "ground_state": {"method": "r²SCAN", "program": "dft", "energy_above_hull_meV_per_atom": 0, "band_gap_eV": 2.1, "magnetic_order": "antiferromagnetic"}, "notes_on_the_results": {"notes": ["With 2% less and more volume (steps of 0.02 in ln V), and the shape and atoms relaxed, in the same magnetic order, the pressure changes by +0.69 and −0.61 GPa, which is a bulk modulus of 32.4 GPa. Each 1% of volume changes a by 0.38%, b by 0.36% and c by 0.32%, and the angles too.", "The r²SCAN gap changes by +3 meV when squeezed and by −4 meV when stretched, so dE/d ln V is −0.16 eV and dE/dP is 4.8 meV per GPa.", "The least direct gap changes by +3 meV when squeezed and by −4 meV when stretched, so its dE/d ln V is −0.17 eV and its dE/dP is 5.2 meV per GPa.", "The moments are too weak for a slope, at 0.042 μB per atom. From the squeezed cell to the stretched one, the integral of the spin density's size is 0.042, 0.042 and 0.042 μB per atom.", "A slope of under 1 eV in the volume is within the method's error, so even its sign is unsure.", "The remaining notes are on the crystal's structure and ground state.", "Without a U, the gap in r²SCAN of a compound with moments on an open d shell can be several times too narrow."]}, "run_times": {"this_property": ["r²SCAN relaxation in a fixed cell, 7 runs (52 atoms, 72 k-points, spin-polarised): from 62 s (4 steps) to 4.3 min (8 steps) on 16 vCPUs, summing to 16 min.", "r²SCAN single point with band energies, 3 runs (52 atoms, 72 k-points, bands at 69 k-points, spin-polarised): 74 s to 2.8 min each on 16 vCPUs (Intel Xeon), summing to 6.8 min.", "Together these used 6.1 vCPU-hours."]}}